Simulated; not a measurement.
{"formula": "GeS2", "space_group": "Fdd2", "property": "formation and cohesive energy", "units": {"formation energy": "eV per atom", "cohesive energy": "eV per atom"}, "notes": ["These energies are for 0 K, without zero-point motion, and without spin–orbit coupling unless their method names it.", "The starting structure is a calculated one from the Materials Project, with 18 atoms in the primitive cell.", "A method without structure_from relaxed the crystal itself. Its time sums all of its runs on this crystal, with any search of magnetic orders. A method with structure_from starts from that ground state, whose runs its time leaves out, and so does one with relaxed_again_from, which then relaxes the crystal by its own method. Runs on elements and free atoms, which many crystals share, are mostly left out too. Machines differ, so like runs' times can differ severalfold. K-points are counted before symmetry."], "caution": "Some of these results are doubtful; see the notes after them.", "calculated": {"learned potentials": [{"method": "MACE-MPA-0 (a learned potential that was trained on PBE), at its own relaxed structure and not DFT's", "program": "UPET 0.3.1; MACE 0.3.16; ASE 3.30", "values": {"formation energy": -0.328}, "vCPU_hours": 0.62, "longest_run": "The learned potentials MACE-MPA-0, PET-MAD, PET-OMat and PET-OMATPES, relaxation in each (32 atoms): 1.9 min on 4 vCPUs (AMD EPYC)", "time_is_shared_with": ["PET-MAD", "PET-OMATPES", "PET-OMat"]}, {"method": "PET-MAD (a learned potential that was trained on r²SCAN), at its own relaxed structure and not DFT's", "program": "UPET 0.3.1; MACE 0.3.16; ASE 3.30", "values": {"formation energy": -0.398}, "vCPU_hours": 0.62, "longest_run": "The learned potentials MACE-MPA-0, PET-MAD, PET-OMat and PET-OMATPES, relaxation in each (32 atoms): 1.9 min on 4 vCPUs (AMD EPYC)", "time_is_shared_with": ["PET-OMATPES", "PET-OMat", "MACE-MPA-0"]}, {"method": "PET-OMat (a learned potential that was trained on PBE), at its own relaxed structure and not DFT's", "program": "UPET 0.3.1; MACE 0.3.16; ASE 3.30", "values": {"formation energy": -0.328}, "vCPU_hours": 0.62, "longest_run": "The learned potentials MACE-MPA-0, PET-MAD, PET-OMat and PET-OMATPES, relaxation in each (32 atoms): 1.9 min on 4 vCPUs (AMD EPYC)", "time_is_shared_with": ["PET-MAD", "PET-OMATPES", "MACE-MPA-0"]}, {"method": "PET-OMATPES (a learned potential that was trained on r²SCAN), at its own relaxed structure and not DFT's", "program": "UPET 0.3.1; MACE 0.3.16; ASE 3.30", "values": {"formation energy": -0.398}, "vCPU_hours": 0.62, "longest_run": "The learned potentials MACE-MPA-0, PET-MAD, PET-OMat and PET-OMATPES, relaxation in each (32 atoms): 1.9 min on 4 vCPUs (AMD EPYC)", "time_is_shared_with": ["PET-MAD", "PET-OMat", "MACE-MPA-0"]}], "the local density approximation": [{"method": "LDA", "program": "our DFT code", "notes": ["Its PAW files were made for PBE, and in tests two programs' LDA formation energies typically differed by 0.01 eV per atom, and by 0.02 in oxides."], "values": {"formation energy": -0.319}, "vCPU_hours": 0.13, "longest_run": "Our DFT code, LDA single point with band energies (18 atoms, 20 k-points, bands at 42 k-points): 21 s on 4 vCPUs (AMD EPYC)"}], "GGAs": [{"method": "BLYP", "program": "our DFT code", "caution": "Some of these results are doubtful; see the notes after them.", "values": {"formation energy": -0.32}, "vCPU_hours": 0.18, "longest_run": "Our DFT code, BLYP relaxation (18 atoms, 20 k-points, 8 steps): 27 s on 4 vCPUs (AMD EPYC)"}, {"method": "PBE", "program": "VASP 6.6.1", "caution": "Some of these results are doubtful; see the notes after them.", "values": {"formation energy": -0.331}}, {"method": "PBE", "program": "our DFT code", "caution": "Some of these results are doubtful; see the notes after them.", "values": {"formation energy": -0.336}, "vCPU_hours": 0.14, "longest_run": "Our DFT code, PBE relaxation (18 atoms, 20 k-points, 9 steps): 26 s on 4 vCPUs (AMD EPYC)"}, {"method": "PBEsol", "program": "our DFT code", "values": {"formation energy": -0.333}, "vCPU_hours": 0.23, "longest_run": "Our DFT code, PBEsol single point with band energies (18 atoms, 20 k-points, bands at 55 k-points): 21 s on 16 vCPUs (Intel Xeon)"}, {"method": "PBEsol", "program": "VASP 6.6.1", "values": {"formation energy": -0.332}}, {"method": "revPBE", "program": "our DFT code", "caution": "Some of these results are doubtful; see the notes after them.", "values": {"formation energy": -0.318}, "vCPU_hours": 0.15, "longest_run": "Our DFT code, revPBE relaxation (18 atoms, 20 k-points, 8 steps): 26 s on 4 vCPUs (AMD EPYC)"}, {"method": "RPBE", "program": "our DFT code", "caution": "Some of these results are doubtful; see the notes after them.", "values": {"formation energy": -0.323}, "vCPU_hours": 0.15, "longest_run": "Our DFT code, RPBE relaxation (18 atoms, 20 k-points, 8 steps): 27 s on 4 vCPUs (AMD EPYC)"}], "GGAs with dispersion forces": [{"method": "BEEF-vdW", "program": "VASP 6.6.1", "values": {"formation energy": -0.34}}, {"method": "optB86b-vdW", "program": "VASP 6.6.1", "values": {"formation energy": -0.338}}, {"method": "optB88-vdW", "program": "VASP 6.6.1", "values": {"formation energy": -0.341}}, {"method": "PBE+D3", "program": "our DFT code", "values": {"formation energy": -0.335}, "vCPU_hours": 0.19, "longest_run": "Our DFT code, PBE+D3 single point with band energies (18 atoms, 20 k-points, bands at 42 k-points): 21 s on 4 vCPUs (AMD EPYC)"}, {"method": "rev-vdW-DF2", "program": "VASP 6.6.1", "values": {"formation energy": -0.333}}, {"method": "revPBE+D3", "program": "our DFT code", "values": {"formation energy": -0.338}, "vCPU_hours": 0.14, "longest_run": "Our DFT code, revPBE+D3 single point with band energies (18 atoms, 20 k-points, bands at 42 k-points): 21 s on 4 vCPUs (AMD EPYC)"}, {"method": "rVV10", "program": "VASP 6.6.1", "values": {"formation energy": -0.314}}, {"method": "vdW-DF-cx", "program": "VASP 6.6.1", "values": {"formation energy": -0.34}}, {"method": "vdW-DF2", "program": "VASP 6.6.1", "values": {"formation energy": -0.322}}, {"method": "vdW-DF3-opt2", "program": "VASP 6.6.1", "values": {"formation energy": -0.329}}, {"method": "BEEF-vdW, with its ensemble's spread", "program": "VASP 6.6.1", "relaxed_again_from": "r²SCAN+rVV10", "uncertainty_of_the_calculation": {"formation energy": 0.02}, "values": {"formation energy": -0.34}}], "meta-GGAs": [{"method": "LAK", "program": "VASP 6.6.1", "values": {"formation energy": -0.41}}, {"method": "MS2", "program": "VASP 6.6.1", "caution": "Some of these results are doubtful; see the notes after them.", "values": {"formation energy": -0.419}}, {"method": "OFR2", "program": "VASP 6.6.1", "notes": ["In our tests this functional took one or more elements, which it isn't run on, to energies that seem too low by over 0.1 eV per atom. A compound could do the same."], "values": {"formation energy": -0.357}}, {"method": "revTPSS", "program": "VASP 6.6.1", "notes": ["In our tests this functional took one or more elements, which it isn't run on, to energies that seem too low by over 0.1 eV per atom. A compound could do the same."], "caution": "Some of these results are doubtful; see the notes after them.", "values": {"formation energy": -0.37}}, {"method": "r²SCAN", "program": "our DFT code", "values": {"formation energy": -0.4, "cohesive energy": 3.66}, "vCPU_hours": 0.43, "longest_run": "Our DFT code, r²SCAN single point with band energies (18 atoms, 20 k-points, bands at 60 k-points): 1.8 min on 4 vCPUs (Intel Xeon Platinum 8488C)"}, {"method": "r²SCAN", "program": "VASP 6.6.1", "values": {"formation energy": -0.397, "cohesive energy": 3.64}}, {"method": "r²SCAN", "program": "ABINIT 10.8.3", "values": {"formation energy": -0.39}}, {"method": "r²SCAN+D3", "program": "our DFT code", "values": {"formation energy": -0.394}, "vCPU_hours": 0.23, "longest_run": "Our DFT code, r²SCAN+D3 single point (18 atoms, 20 k-points, spin-polarised): 26 s on 4 vCPUs (AMD EPYC)"}, {"method": "r²SCAN+D4", "program": "our DFT code", "values": {"formation energy": -0.397}, "vCPU_hours": 0.22, "longest_run": "Our DFT code, r²SCAN+D4 single point (18 atoms, 20 k-points, spin-polarised): 24 s on 4 vCPUs (AMD EPYC)"}, {"method": "r²SCAN+rVV10", "program": "our DFT code", "values": {"formation energy": -0.393, "cohesive energy": 3.8}, "vCPU_hours": 0.27, "longest_run": "Our DFT code, r²SCAN+rVV10 single point with band energies (18 atoms, 20 k-points, bands at 55 k-points): 52 s on 4 vCPUs (Intel Xeon 6975P-C)"}, {"method": "r²SCAN-L", "program": "VASP 6.6.1", "notes": ["In our tests this functional took one or more elements, which it isn't run on, to energies that seem too low by over 0.1 eV per atom. A compound could do the same."], "values": {"formation energy": -0.383}}, {"method": "SCAN", "program": "VASP 6.6.1", "values": {"formation energy": -0.382}}], "hybrid functionals": [{"method": "B3LYP", "program": "our DFT code", "caution": "Some of these results are doubtful; see the notes after them.", "values": {"formation energy": -0.384}, "vCPU_hours": 1.1, "longest_run": "Our DFT code, B3LYP relaxation (18 atoms, 15 k-points, 8 steps): 76 s on 16 vCPUs (AMD EPYC)"}, {"method": "HSE06", "program": "our DFT code", "caution": "Some of these results are doubtful; see the notes after them.", "values": {"formation energy": -0.401}, "vCPU_hours": 1.4, "longest_run": "Our DFT code, HSE06 relaxation (18 atoms, 15 k-points, 7 steps): 2.7 min on 16 vCPUs (Intel Xeon)"}, {"method": "HSE06", "program": "VASP 6.6.1", "caution": "Some of these results are doubtful; see the notes after them.", "values": {"formation energy": -0.392}}, {"method": "HSE06+D3", "program": "our DFT code", "values": {"formation energy": -0.388}, "vCPU_hours": 0.61, "longest_run": "Our DFT code, r²SCAN+rVV10 relaxation (18 atoms, 20 k-points, 7 steps): 49 s on 4 vCPUs (Intel Xeon 6975P-C)"}, {"method": "HSEsol", "program": "our DFT code", "caution": "Some of these results are doubtful; see the notes after them.", "values": {"formation energy": -0.397}, "vCPU_hours": 4.1, "longest_run": "Our DFT code, HSEsol relaxation (18 atoms, 15 k-points, 9 steps): 8.9 min on 16 vCPUs (AMD EPYC 9R45)"}, {"method": "PBE0", "program": "our DFT code", "caution": "Some of these results are doubtful; see the notes after them.", "values": {"formation energy": -0.404}, "vCPU_hours": 1.0, "longest_run": "Our DFT code, PBE0 relaxation (18 atoms, 15 k-points, 7 steps): 77 s on 16 vCPUs (AMD EPYC)"}, {"method": "r²SCAN0", "program": "our DFT code", "values": {"formation energy": -0.435}, "vCPU_hours": 1.3, "longest_run": "Our DFT code, r²SCAN0 relaxation (18 atoms, 15 k-points, 8 steps): 1.9 min on 16 vCPUs (AMD EPYC)"}, {"method": "r²SCANh", "program": "our DFT code", "values": {"formation energy": -0.415}, "vCPU_hours": 1.1, "longest_run": "Our DFT code, r²SCANh relaxation (18 atoms, 15 k-points, 10 steps): 1.9 min on 16 vCPUs (AMD EPYC)"}], "the RPA": [{"method": "RPA", "program": "VASP 6.6.1", "structure_from": "r²SCAN+rVV10", "uncertainty_of_the_calculation": {"formation energy": 0.03, "cohesive energy": 0.05}, "notes": ["The RPA's orbitals, r²SCAN's and not PBEsol's, were chosen here partly because they matched measured energies and volumes slightly better, in tests that may have included this crystal."], "values": {"formation energy": -0.42, "cohesive energy": 3.53}}], "quantum Monte Carlo and coupled clusters": [{"method": "diffusion Monte Carlo", "program": "QMCPACK 4.4.0; Quantum ESPRESSO 7.5", "structure_from": "r²SCAN+rVV10", "uncertainty_of_the_calculation": {"cohesive energy": 0.07}, "notes": ["In our tests, compounds of Ga, Ge, In, Sn, Pb and Bi, whose pseudopotentials have the outer d shell in the core, were bound from 0.5 eV too strongly to 1.2 too weakly for each such atom, so the cohesive energy of GeS₂ may be off by up to 0.40 eV per atom, beyond its error.", "Spin–orbit coupling, which is left out, lowers the free atoms by about 0.06 eV per atom, by measured or calculated levels, so the cohesive energy of GeS₂ is too high by up to about that much, here and in a functional alike."], "values": {"cohesive energy": 3.68}}]}, "without_a_value": [{"methods": ["AM05 in VASP"], "why": "It ran, and gave no value of this that we count. Its report says: Elemental S couldn't be calculated in AM05, so there is no formation energy."}, {"methods": ["AFQMC on cohesion"], "why": "Our set-up doesn't run it: The RPA that corrects AFQMC could outlast the 20 hours that a run is given here. That limit goes by the cell's volume and electrons, the number of its symmetry operations, and an estimate of its k-mesh, which changes in steps, so that a slightly larger cell can be within it."}], "notes_on_the_results": {"notes_on_several_methods": [{"methods": ["BLYP", "PBE", "revPBE", "RPBE", "MS2", "revTPSS", "B3LYP", "HSE06", "HSEsol", "PBE0"], "note": "Its relaxation moved far from the starting structure, so its bonding may differ from the real crystal's."}]}}